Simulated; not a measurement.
{"formula": "AgCr(SeO3)2", "space_group": "Pna2_1", "property": "band gap", "method": {"name": "HSE06, without phonons or spin–orbit coupling", "program": "dft", "known_error": "In our tests on 44 magnetic insulators of 3d metals, HSE06 missed the measured gap, mostly an edge of absorption, by 0.7 eV on average, and was usually too wide."}, "notes": ["Excitations within a partly filled d shell can absorb light far below this gap.", "Coordinates of k are in the reciprocal axes of the conventional cell.", "The remaining notes are on the crystal's structure and ground state.", "r²SCAN+U can choose the wrong magnetic order, or give one to a crystal that really has none."], "caution": "The crystal's structure or ground state is in some doubt; see the notes after the results.", "structure": {"cell": {"a": 13.837, "b": 5.229, "c": 7.608}, "sites": [["Ag", "4a", 0.1204, 0.1225, 0], ["Cr", "4a", 0.126, 0.792, 0.4876], ["Se", "4a", 0.0296, 0.305, 0.6732], ["Se", "4a", 0.2197, 0.2737, 0.3044], ["O", "4a", 0.0122, 0.5817, 0.5578], ["O", "4a", 0.0379, 0.0922, 0.5017], ["O", "4a", 0.0866, 0.7577, 0.2348], ["O", "4a", 0.1647, 0.8361, 0.7392], ["O", "4a", 0.2132, 0.4893, 0.4759], ["O", "4a", 0.2386, -0.0021, 0.4162]], "relaxed_in": "r²SCAN+U (U = 1 eV on Cr)", "starting_structure": "a guess, made by putting other elements into another crystal's structure, and relaxing or resizing it with learned potentials"}, "values": {"band_gap_eV": 3.88, "gap_type": "indirect, but nearly direct", "valence_top_at": "zone-boundary point k = (0.5, 0, 0)", "conduction_bottom_at": "Γ", "least_direct_gap_eV": 3.89, "least_direct_gap_at": "Γ", "sizes_of_the_largest_moments_within_atomic_spheres_μB": {"Cr": 2.46}}, "ground_state": {"method": "r²SCAN+U", "program": "dft", "energy_above_hull_meV_per_atom": 0, "band_gap_eV": 2.66, "magnetic_order": "antiferromagnetic", "kind_of_order_is_decided_in_this_method": false}, "notes_on_the_results": {"notes": ["At their nearest, the two edges' k-points lie 0.23 Å⁻¹ apart.", "The remaining notes are on the crystal's structure and ground state.", "The magnetic order is undecided, since the lowest states are too close to rank with confidence.", "The gap depends on the order: in r²SCAN+U and on the same k-points, another state, with a net moment of 3.0 μB per formula unit, has a gap that is 0.31 eV narrower."]}, "run_times": {"this_property": ["HSE06 single point with band energies (40 atoms, 18 k-points, bands at 7 k-points, spin-polarised): 3.2 min on 32 vCPUs (Intel Xeon)."]}}